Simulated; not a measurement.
{"material": "amorphous SiO₂/largely crystalline HfO₂ with an oxide layer of 75% Sn and 25% Ge", "family": "dipole layers between amorphous silica and largely crystalline hafnia", "design": {"dopant": "Sn", "codopant": "Ge", "share": 25}, "added_cations_1e14_per_cm2": {"Ge": 1.81, "Sn": 5.44}, "method": "Learned potentials made this structure. NEP89 quenched the two films, and PET-MAD relaxed them, and then, with every mass set to 25 u, melted the middle of the stack at 5000 K, held it at 3200 K for 4.5 ps, cooled it to 1400 K in 9 ps and then to 100 K, and relaxed it. r²SCAN at 500 eV (PAW, Γ point, dipole correction) then relaxed it for up to 12 steps, towards 0.12 eV/Å. Atoms tagged 0 stayed where the potentials put them, and those tagged 2 moved as one body. The undoped stacks' and crystalline oxides' values were calculated beforehand in the DFT code, with the same PAW files. A threshold shift is the vacuum step of a blank, which is the same stack with a layer of HfO₂, less this stack's.", "check_against_measurements": "This method missed its check: for six elements, differences between mean shifts were 0.32 V off, where 0.25 was allowed and predicting no change gives 0.44. That supports a large change's direction, and not its size. The other quantities are unchecked. No measured shift was compared for Ge. No measured shift was compared for Sn.", "limits": "There is no silicon channel, gate metal or fixed charge, and the layer was put at the interface by hand. The potentials have no explicit long-range electrostatics. PET-MAD's energies favour large dipoles more than r²SCAN's do, so it probably exaggerates differences between layers. The slab's free faces can set its gap. The melt's height is fixed by an assumed volume for each oxide, which the added thickness mostly repeats.", "note": "This is one small glass. Its step scatters from glass to glass by 0.6 to 1.2 V, depending on the layer, so only the mean of many is a prediction. A state's shares are as the DFT code divides it among the atoms, and another division would give other shares.", "zero_of_the_shifts": "The blank only adds HfO₂ to HfO₂, which should shift nothing, yet its vacuum step lies 0.26 ± 0.05 V from that of the stack with no layer, for an unknown cause. So the zero of these shifts is unsure by about that much, and those from the blank were mostly more negative than the measured ones.", "threshold_shift_of_all_cells_V": {"mean": 0.03, "standard_error": 0.074, "cells": 123, "mean_from_the_stack_with_no_layer": 0.295}, "r2SCAN": {"vacuum_step_hafnia_less_silica_eV": -2.76, "slab_gap_eV": 2.992, "highest_filled_state_shares": {"O": 0.96, "Si": 0.04, "Hf": 0.0, "Ge": 0.0, "Sn": 0.0}, "lowest_empty_state_shares": {"O": 0.59, "Si": 0.02, "Hf": 0.08, "Ge": 0.03, "Sn": 0.29}, "threshold_shift_V": 1.332, "largest_force_left_eV_per_angstrom": 0.332, "dopants": {"Ge": {"effective_coordination_number": 4.36, "oxygen_bond_angstrom": 1.791, "share_of_its_oxygens_on_Si": 0.12, "share_of_its_oxygens_on_Hf": 0.5}, "Sn": {"effective_coordination_number": 4.86, "oxygen_bond_angstrom": 2.025, "share_of_its_oxygens_on_Si": 0.42, "share_of_its_oxygens_on_Hf": 0.46}}, "Si_O_Si_bridges": 41, "oxygens_on_one_Si": 15, "O_O_bonds": 0}, "structure_from_the_learned_potentials": {"cell_angstrom": [10.5, 10.5, 29.0], "elements": "O Si Si Si O O O Si O O O Si Si O Si O Si Si Si O Si O O Si O O O Si Si O O O O O Si O O Si O O Si O O O O Si O O Si O O O O Si O Si O O O Si Si O O Si O O O O O O O O O O O O O O O Hf O O O Hf O O O Hf O O Hf O Hf O O O O Hf O O O Hf O O Hf O O Hf Hf Hf O O O Hf O Hf O O O O O Hf Hf Hf Hf O O O Hf Hf O O Hf O O O Hf Hf Hf O Hf O O O Ge Sn Sn O O O O O O O Ge O O O Sn O O O Sn Sn O O Sn O", "tags": "001111000001101110010001101001100011101001111100110101001111100011011110122121111112121212212111211222211221211221212212121221111222122211212221111111111111111111111111", "positions_angstrom": [[3.377, 3.662, 5.834], [4.443, 4.417, 6.818], [7.113, 6.438, 9.066], [1.577, 5.266, 19.085], [0.172, 9.364, 15.191], [4.746, 6.407, 12.239], [4.053, 10.207, 8.283], [3.452, 9.07, 7.28], [10.32, 10.194, 5.648], [0.429, 7.787, 6.931], [9.6, 4.135, 7.146], [3.258, 10.178, 12.155], [4.936, 0.129, 9.576], [0.727, 4.237, 5.191], [5.23, 3.915, 14.245], [5.004, 1.76, 9.598], [3.586, 6.206, 13.378], [1.226, 7.245, 8.28], [0.24, 4.218, 8.264], [4.141, 5.13, 14.449], [5.361, 7.169, 6.763], [0.87, 9.965, 8.103], [9.397, 2.346, 5.157], [7.822, 10.302, 10.369], [0.719, 1.044, 10.088], [4.699, 8.564, 6.376], [8.748, 2.601, 11.747], [9.644, 3.925, 5.559], [10.428, 0.563, 8.778], [3.061, 7.52, 14.275], [8.898, 0.371, 9.309], [4.219, 6.012, 6.696], [7.773, 5.666, 7.79], [6.551, 6.678, 5.771], [9.907, 3.647, 11.34], [6.093, 4.312, 12.887], [10.093, 3.84, 9.71], [0.819, 9.331, 6.603], [4.186, 10.0, 10.851], [2.749, 7.837, 8.118], [1.814, 3.294, 6.037], [8.481, 6.974, 9.723], [3.138, 4.827, 18.547], [2.531, 1.13, 12.09], [2.189, 5.925, 12.608], [5.526, 5.128, 11.572], [6.019, 4.172, 6.426], [0.948, 5.666, 8.376], [1.664, 1.958, 11.028], [6.45, 10.045, 9.53], [9.992, 1.498, 7.525], [9.383, 0.575, 13.395], [1.41, 1.772, 5.627], [4.106, 3.109, 9.692], [2.364, 9.515, 6.152], [7.235, 5.285, 6.281], [0.755, 3.881, 18.098], [4.531, 4.053, 10.912], [0.435, 7.846, 9.615], [8.158, 1.496, 12.764], [9.59, 7.806, 10.56], [4.112, 3.984, 8.343], [5.928, 7.349, 8.291], [10.37, 1.303, 5.943], [6.453, 5.63, 10.333], [4.198, 10.152, 13.469], [1.483, 3.366, 7.635], [8.669, 9.076, 10.955], [2.59, 2.714, 9.968], [7.341, 2.003, 14.065], [10.079, 7.414, 12.049], [8.346, 4.826, 5.164], [4.338, 2.567, 14.06], [3.525, 5.345, 22.025], [0.024, 0.094, 22.022], [8.754, 1.459, 20.153], [7.023, 7.872, 21.835], [6.901, 6.883, 17.97], [5.388, 1.506, 20.139], [2.057, 0.579, 17.921], [5.32, 6.739, 20.185], [1.85, 1.543, 20.071], [5.324, 9.295, 19.977], [0.025, 3.871, 23.411], [0.038, 1.287, 18.277], [8.773, 2.577, 23.782], [6.831, 4.47, 18.313], [1.774, 1.208, 22.305], [1.601, 1.712, 16.26], [5.273, 7.83, 23.791], [3.525, 3.87, 23.408], [7.311, 0.604, 11.698], [5.276, 1.207, 22.305], [10.463, 3.884, 14.66], [1.644, 9.256, 19.578], [7.158, 1.713, 18.147], [3.523, 2.618, 21.822], [8.802, 0.161, 18.469], [0.191, 6.147, 18.692], [1.778, 5.017, 23.842], [3.524, 0.092, 22.019], [8.774, 6.463, 22.322], [1.773, 2.577, 23.776], [8.891, 3.986, 19.719], [3.503, 8.297, 19.688], [8.774, 10.274, 23.839], [0.025, 5.347, 22.029], [7.037, 8.18, 19.685], [0.023, 9.127, 23.418], [7.21, 7.485, 15.873], [5.154, 4.022, 19.977], [5.274, 2.576, 23.777], [0.017, 2.622, 21.824], [8.632, 5.49, 18.294], [5.275, 5.016, 23.841], [0.061, 8.043, 19.636], [0.015, 7.874, 21.836], [8.772, 7.831, 23.797], [10.06, 9.014, 17.795], [7.023, 2.62, 21.822], [9.156, 6.832, 16.7], [8.774, 1.21, 22.308], [7.021, 2.994, 19.744], [5.276, 6.459, 22.319], [7.026, 3.869, 23.41], [8.844, 9.252, 19.968], [3.661, 9.779, 18.24], [0.195, 6.882, 14.629], [5.372, 0.35, 18.478], [3.524, 9.125, 23.414], [7.026, 5.345, 22.027], [1.775, 10.272, 23.836], [0.036, 2.728, 19.75], [5.273, 10.272, 23.837], [1.772, 7.831, 23.789], [8.776, 5.018, 23.843], [5.134, 5.59, 18.6], [3.389, 3.032, 19.778], [7.024, 9.125, 23.417], [1.588, 4.126, 20.308], [1.774, 6.46, 22.319], [7.025, 0.092, 22.022], [3.522, 7.87, 21.834], [8.592, 6.702, 20.022], [9.202, 10.273, 14.914], [4.13, 0.876, 14.975], [9.431, 5.417, 14.004], [5.335, 7.911, 15.737], [2.924, 10.13, 15.983], [0.803, 3.025, 11.863], [8.749, 3.638, 16.82], [7.934, 9.123, 15.132], [1.657, 7.602, 16.867], [5.614, 0.936, 16.311], [0.046, 7.923, 16.277], [1.989, 6.68, 20.094], [6.05, 3.862, 15.651], [3.643, 1.818, 18.173], [0.095, 2.945, 16.377], [7.041, 9.624, 18.141], [2.06, 9.104, 12.13], [7.698, 6.149, 14.516], [3.457, 8.16, 16.198], [1.243, 7.62, 13.049], [9.492, 4.993, 12.102], [3.999, 7.242, 18.006], [7.238, 2.323, 16.093], [8.904, 0.963, 16.236]]}, "structure_after_r2SCAN": {"cell_angstrom": [10.5, 10.5, 29.0], "elements": "O Si Si Si O O O Si O O O Si Si O Si O Si Si Si O Si O O Si O O O Si Si O O O O O Si O O Si O O Si O O O O Si O O Si O O O O Si O Si O O O Si Si O O Si O O O O O O O O O O O O O O O Hf O O O Hf O O O Hf O O Hf O Hf O O O O Hf O O O Hf O O Hf O O Hf Hf Hf O O O Hf O Hf O O O O O Hf Hf Hf Hf O O O Hf Hf O O Hf O O O Hf Hf Hf O Hf O O O Ge Sn Sn O O O O O O O Ge O O O Sn O O O Sn Sn O O Sn O", "tags": "001111000001101110010001101001100011101001111100110101001111100011011110122121111112121212212111211222211221211221212212121221111222122211212221111111111111111111111111", "positions_angstrom": [[3.377, 3.662, 5.834], [4.443, 4.417, 6.818], [7.131, 6.441, 9.037], [2.175, 4.848, 18.588], [0.738, 9.063, 14.559], [4.829, 6.229, 12.023], [4.053, 10.207, 8.283], [3.452, 9.07, 7.28], [10.32, 10.194, 5.648], [0.429, 7.787, 6.931], [9.6, 4.135, 7.146], [3.341, 10.171, 12.099], [5.049, 0.15, 9.472], [0.727, 4.237, 5.191], [5.412, 3.851, 14.132], [5.315, 1.751, 9.288], [3.691, 6.046, 13.16], [1.226, 7.245, 8.28], [0.24, 4.218, 8.264], [4.271, 5.026, 14.296], [5.361, 7.169, 6.763], [0.87, 9.965, 8.103], [9.397, 2.346, 5.157], [7.844, 10.212, 10.31], [0.673, 1.089, 10.087], [4.699, 8.564, 6.376], [8.986, 2.531, 11.54], [9.644, 3.925, 5.559], [10.428, 0.563, 8.778], [3.33, 7.41, 14.021], [8.916, 0.254, 9.253], [4.219, 6.012, 6.696], [7.773, 5.666, 7.79], [6.551, 6.678, 5.771], [10.093, 3.652, 11.254], [6.315, 4.29, 12.822], [10.07, 3.886, 9.665], [0.819, 9.331, 6.603], [4.328, 10.29, 10.848], [2.749, 7.837, 8.118], [1.814, 3.294, 6.037], [8.474, 6.987, 9.739], [3.731, 4.409, 18.062], [2.394, 0.996, 12.155], [2.267, 5.832, 12.438], [5.668, 4.958, 11.454], [6.019, 4.172, 6.426], [0.948, 5.666, 8.376], [1.775, 1.873, 10.966], [6.49, 9.902, 9.481], [9.992, 1.498, 7.525], [9.725, 0.475, 12.961], [1.41, 1.772, 5.627], [4.283, 2.97, 9.579], [2.364, 9.515, 6.152], [7.235, 5.285, 6.281], [1.388, 3.509, 17.637], [4.71, 3.791, 10.895], [0.438, 7.844, 9.612], [8.433, 1.418, 12.528], [9.612, 7.786, 10.568], [4.112, 3.984, 8.343], [5.928, 7.349, 8.291], [10.37, 1.303, 5.943], [6.544, 5.474, 10.214], [4.213, 10.143, 13.445], [1.483, 3.366, 7.635], [8.688, 9.042, 11.003], [2.867, 2.312, 9.896], [7.8, 2.033, 13.877], [10.163, 7.409, 12.045], [8.346, 4.826, 5.164], [4.627, 2.469, 13.907], [4.139, 4.927, 21.549], [0.638, -0.324, 21.546], [9.359, 1.054, 19.676], [7.638, 7.454, 21.358], [7.429, 6.5, 17.609], [6.04, 1.085, 19.661], [2.476, -0.023, 17.688], [5.872, 6.298, 19.717], [2.37, 1.116, 19.631], [6.006, 8.871, 19.511], [0.639, 3.453, 22.934], [0.56, 1.146, 17.75], [9.387, 2.159, 23.306], [7.448, 4.089, 17.907], [2.388, 0.79, 21.828], [2.283, 1.36, 15.853], [5.887, 7.412, 23.314], [4.139, 3.452, 22.931], [7.387, 0.616, 11.594], [5.89, 0.789, 21.828], [11.138, 3.577, 14.383], [2.268, 8.836, 19.288], [7.769, 1.382, 17.67], [4.137, 2.201, 21.345], [9.404, -0.134, 17.948], [0.764, 5.704, 18.272], [2.392, 4.6, 23.365], [4.138, -0.326, 21.543], [9.388, 6.045, 21.846], [2.388, 2.159, 23.299], [9.475, 3.625, 19.256], [4.172, 7.836, 19.277], [9.389, 9.856, 23.362], [0.639, 4.929, 21.553], [7.673, 7.801, 19.228], [0.637, 8.709, 22.941], [7.739, 7.483, 15.726], [5.725, 3.586, 19.475], [5.888, 2.158, 23.3], [0.631, 2.204, 21.347], [9.199, 5.164, 17.847], [5.889, 4.598, 23.364], [0.693, 7.64, 19.117], [0.629, 7.456, 21.36], [9.386, 7.413, 23.32], [11.078, 9.168, 17.318], [7.637, 2.202, 21.346], [9.722, 7.078, 16.779], [9.388, 0.792, 21.831], [7.606, 2.613, 19.31], [5.89, 6.041, 21.842], [7.64, 3.451, 22.934], [9.495, 8.843, 19.338], [4.236, 9.382, 17.981], [0.611, 6.576, 14.536], [5.918, -0.018, 17.981], [4.138, 8.708, 22.938], [7.64, 4.928, 21.55], [2.39, 9.854, 23.359], [0.619, 2.432, 19.311], [5.887, 9.854, 23.36], [2.386, 7.413, 23.312], [9.39, 4.6, 23.366], [5.714, 5.152, 18.088], [3.956, 2.617, 19.291], [7.638, 8.707, 22.94], [2.2, 3.737, 19.857], [2.388, 6.042, 21.842], [7.639, -0.326, 21.546], [4.136, 7.452, 21.357], [9.197, 6.305, 19.622], [9.767, 10.082, 14.429], [4.13, 0.89, 14.944], [9.898, 5.058, 14.041], [5.873, 7.795, 15.386], [3.309, 9.728, 15.868], [1.067, 3.143, 11.644], [9.297, 3.451, 16.33], [8.516, 8.948, 14.688], [2.188, 7.31, 16.647], [5.956, 0.789, 15.97], [0.662, 7.79, 15.94], [2.594, 6.257, 19.611], [6.232, 3.766, 15.567], [4.146, 1.352, 17.776], [0.625, 2.469, 15.995], [7.664, 9.236, 17.548], [2.349, 8.928, 11.867], [8.267, 5.794, 14.835], [3.983, 7.844, 15.856], [1.41, 7.589, 12.88], [9.643, 4.918, 12.129], [4.59, 6.823, 17.55], [7.575, 2.253, 15.807], [9.591, 0.757, 15.769]]}, "run_times": ["melt and quench of 2 cells with the learned potential PET-MAD, 64 runs (168 atoms): 3,478 to 8,667 s each on 4 vCPUs (AMD EPYC).", "r²SCAN relaxation, 128 runs (168 atoms): 98 to 833 s each on 16 vCPUs (AMD EPYC, Intel Xeon).", "HSE06 single point, 4 runs (168 atoms): 520 to 907 s each on 16 vCPUs (AMD EPYC, Intel Xeon)."]}